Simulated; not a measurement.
{"formula": "Ag2AuF6", "space_group": "P2_1/c", "property": "magnetic moments under pressure", "method": {"name": "r²SCAN, from cells of slightly less and more volume with the shape and atoms relaxed, at 0 K", "program": "dft", "known_error": "In our tests of r²SCAN on three strongly magnetic metals, the net moment's fall with pressure was within 12% of the measured one in two of them, but three times too small in YFe₂, and in 29 crystals whose d ln m/d ln V was 1 or more, another meta-GGA found no magnetic order in half, and typically differed by a factor of two in the rest."}, "notes": ["The values leave out spin–orbit coupling.", "The remaining notes are on the crystal's structure and ground state.", "Without a U, r²SCAN can turn an insulating oxide or halide with moments into a metal.", "r²SCAN can give a metal moments that are too large, or that the real one lacks, and can choose the wrong order."], "caution": "The crystal's structure or ground state is in some doubt; see the notes after the results.", "values": {"log_moment_slope_with_log_volume": 0.0, "hydrostatic_bulk_modulus_GPa": 22.1}, "structure": {"cell": {"a": 6.585, "b": 6.96, "c": 6.498, "beta": 114.92}, "sites": [["Ag", "4e", 0.3605, 0.0683, 0.6674], ["Au", "2a", 0, 0, 0], ["F", "4e", 0.0001, 0.2212, 0.4792], ["F", "4e", 0.2704, 0.5222, 0.4498], ["F", "4e", 0.42, 0.1545, 0.3769]], "relaxed_in": "r²SCAN", "starting_structure": "a calculated one from the Alexandria database"}, "ground_state": {"method": "r²SCAN", "program": "dft", "energy_above_hull_meV_per_atom": 62, "magnetic_order": "ferromagnetic", "kind_of_order_is_decided_in_this_method": false}, "notes_on_the_results": {"notes": ["With 2% less and more volume (steps of 0.02 in ln V), and the shape and atoms relaxed, in the same magnetic order, the pressure changes by +0.52 and −0.37 GPa, which is a bulk modulus of 22.1 GPa. Each 1% of volume changes a by −0.02%, b by 0.72% and c by 0.13%, and the angles too.", "The integral of the spin density's size, which is 0.12 μB per atom, changes by 0.00% when squeezed and by 0.00% when stretched, so d ln m/d ln V is 0.00. The net moment doesn't change.", "The remaining notes are on the crystal's structure and ground state.", "The magnetic order is undecided, since the lowest states are too close to rank with confidence."]}, "run_times": {"this_property": ["r²SCAN relaxation in a fixed cell, 7 runs (18 atoms, 336 k-points, spin-polarised): from 29 s (1 step) to 91 s (7 steps) on 16 vCPUs (AMD EPYC), summing to 7.7 min."]}}